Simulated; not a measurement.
{"formula": "Sr2GaSnSe5", "space_group": "Cmc2_1", "property": "electric field gradients and quadrupole couplings", "method": {"name": "r²SCAN+rVV10", "program": "dft", "known_error": "In our tests on 74 crystals, 83 quadrupole couplings of various elements lay typically 10% from the measured ones, and within 25% four times in five, though small ones can be far off."}, "notes": ["The gradients are for atoms at rest. Vzz is the tensor's principal value of largest size. A coupling is the size of eQVzz/h, for the isotope's tabulated quadrupole moment Q (Stone, IAEA, INDC(NDS)-0833, 2021). A site's number counts its element's sites in the structure's order.", "Spin–orbit coupling is left out, which can move the gradients at and beside Sn. In our tests it moved some heavy elements' by next to nothing, and Bi's in Bi₂Se₃ by over half."], "caution": "Some of these results are doubtful; see the notes after them.", "values": {"sites": {"Sr1": {"Vzz_1e21_V_per_m2": -3.0, "asymmetry": 0.64, "isotope": "87Sr", "quadrupole_coupling_size_MHz": 22.1, "highest_NQR_line_MHz": 3.56}, "Sr2": {"Vzz_1e21_V_per_m2": -3.24, "asymmetry": 0.49, "isotope": "87Sr", "quadrupole_coupling_size_MHz": 23.9, "highest_NQR_line_MHz": 3.91}, "Ga": {"Vzz_1e21_V_per_m2": -3.63, "asymmetry": 0.55, "Vzz_axis": "towards a neighbouring Se", "isotope": "69Ga", "quadrupole_coupling_size_MHz": 15.0, "highest_NQR_line_MHz": 7.89}, "Sn": {"Vzz_1e21_V_per_m2": -3.96, "asymmetry": 0.4}, "Se1": {"Vzz_1e21_V_per_m2": 20.6, "asymmetry": 0.62}, "Se2": {"Vzz_1e21_V_per_m2": -19.7, "asymmetry": 0.25}, "Se3": {"Vzz_1e21_V_per_m2": -4.91, "asymmetry": 0.75}, "Se4": {"Vzz_1e21_V_per_m2": 22.5, "asymmetry": 0.25}, "Se5": {"Vzz_1e21_V_per_m2": 22.1, "asymmetry": 0.12}}}, "structure": {"cell": {"a": 4.073, "b": 18.525, "c": 12.642}, "sites": [["Sr", "4a", 0, 0.112, 0], ["Sr", "4a", 0, 0.124, 0.3643], ["Ga", "4a", 0, 0.4403, 0.2458], ["Sn", "4a", 0, 0.2136, 0.6527], ["Se", "4a", 0, 0.0428, 0.6383], ["Se", "4a", 0, 0.2833, 1.002], ["Se", "4a", 0, 0.3153, 0.3109], ["Se", "4a", 0, 0.3562, 0.6793], ["Se", "4a", 0, 0.498, 0.9095]], "relaxed_in": "r²SCAN+rVV10", "starting_structure": "a calculated one from the Alexandria database"}, "ground_state": {"method": "r²SCAN+rVV10", "program": "dft", "energy_above_hull_meV_per_atom": 37, "magnetic_order": "none"}, "notes_on_the_results": {"notes": ["By Löwdin's projections, Ga's p orbital along the axis of Vzz holds 0.59 electrons, and the two across it 0.58 each on average. These counts move charge from anions to cations, so they compare only between sites with like neighbours, and to about 0.03 electron. In our tests an imbalance of under 0.2 electron followed the gradient poorly.", "At Sr1, Sr2, Sn, Se1, Se2, Se3, Se4 and Se5, a coarser mesh of k-points may change the gradient by up to a quarter, or by 0.04 × 10²¹ V/m² where it is small."]}, "run_times": {"this_property": ["r²SCAN+rVV10 single point with electric field gradients, 2 runs (18 atoms): 31 s (180 k-points) and 59 s (432 k-points) on 16 vCPUs (AMD EPYC).", "r²SCAN+rVV10 single point (18 atoms, 180 k-points): 58 s on 16 vCPUs (AMD EPYC).", "Together these used 39 vCPU-minutes."]}}